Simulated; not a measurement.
{"fragment": "CH3I", "formula": "CH3I", "face": "IrSi(011)", "about": "Part of a network of reactions for the thermal atomic layer deposition of IrSi on itself. The slab was cut from the crystal at rev-vdW-DF2's lattice (a = 5.556, b = 3.295, c = 6.265 Å), and is 7.4 Å thick, with its lowest 50% of atoms held and Si outermost. In rev-vdW-DF2 it had the lowest surface energy, by only 1 to 3%, of 38 endings of 9 low-index faces that aren't polar, each in its smallest cell, at chemical potentials midway between those of the film's equilibria with its two neighbouring solids. In rev-vdW-DF2's tests of this slab with Cl, CO and an adatom, a finer k-mesh than the energies' moved an energy of adsorption by up to 0.03 eV (1.6%), and more held layers by 0.07 eV (4.1%), where the percentages are of those energies' mean size.", "method": "Plane-wave PAW DFT. rev-vdW-DF2 made the structures and vibrations, from starts that learned potentials proposed, and r²SCAN+rVV10, optB88-vdW and RPBE are single points on those structures. optB88-vdW is close kin to rev-vdW-DF2, so their agreement shows little, and RPBE has no dispersion, so it binds large fragments too weakly. A star marks what is adsorbed. Each fragment is alone in its cell on a clean face, where a film that grows is crowded and rough. Energies are electronic, with no zero-point energy unless they say so. The slab is Ir48Si48, with its lowest 48 atoms held, in a cell of 1.57 nm² by 25 Å, with a dipole correction. Its k-mesh is 2×2 shifted for structures and 2×2 shifted for energies, which are extrapolated from a Gaussian smearing of 0.2 eV. Each energy had a search for lower electronic states. rev-vdW-DF2's also tested for a magnet, and the other methods have spin only where it found one. Free molecules and solids were relaxed in rev-vdW-DF2 too, in cells and meshes of their own, and each method has one cutoff for them and the slab. Atoms count as bonded within 1.22 times the sum of their covalent radii plus 0.1 Å, and hollows of different stacking aren't told apart. Wavenumbers are with the slab held still, so by the reduced mass the stretch of a bond to one of its atoms is too low, by up to about half where that atom is much the lighter.", "search": "The learned potential PET-MAD relaxed 40 starts, which were made by docking it at random sites. It then tried 16 changes to the lowest. Another learned potential relaxed 96 more starts. DFT relaxed 5 of the proposed structures.", "known_errors": ["Against 9 binding energies of H, O and small molecules on Ru, Rh and Ir, derived from measurements, the mean absolute error was 0.33 eV (29% of the mean size) in rev-vdW-DF2, 0.49 (43%) in r²SCAN+rVV10, 0.33 (29%) in optB88-vdW and 0.29 (25%) in RPBE. In rev-vdW-DF2, all of them were too strong. RPBE's error is mostly that of NH₃ and two alkanes, which it binds too weakly or not at all. In rev-vdW-DF2, 7 differences between them of over 0.2 eV (0.61 on average) were 25% off, and 100% had the right sign. So rev-vdW-DF2 missed our pass mark (0.2 eV and 25%, with differences under 50% off and 85% right in sign). Trends between faces are barely tested. No measured case had a halogen, a precursor or a large ligand, or was on Mo or a compound.", "A random 75 early fragments were searched again, about three times as hard and from another seed. In rev-vdW-DF2 that found a state over 0.1 eV lower (3% of a mean formation energy) in 6 of them, by at most 0.8 eV. The larger ones among them had had about 50 to 65 starts on PET-MAD, where later ones have 112."], "adsorption_energy_eV": {"reaction": "CH3I(g) → CH3I*", "rev-vdW-DF2": -0.64, "r²SCAN+rVV10": -0.71, "optB88-vdW": -0.66, "RPBE": 0.02, "range": "0.73 eV, 144% of their mean size (0.07 eV without RPBE)", "signs": "too near zero to tell"}, "formation_energy_eV": {"reaction": "CH4(g) + HI(g) → CH3I* + H2(g)", "rev-vdW-DF2": 0.02, "r²SCAN+rVV10": 0.02, "optB88-vdW": -0.02, "RPBE": 0.76, "range": "0.78 eV, 380% of their mean size (0.04 eV without RPBE)", "signs": "too near zero to tell"}, "desorption": {"about": "Whole, by detailed balance with an ideal gas, assuming that every collision sticks with no barrier, on 15 sites a nm². It may react sooner. The adsorbate's atoms vibrate harmonically on a rigid slab, with imaginary modes and those under 50 cm⁻¹ raised to that, which understates the entropy of what is loosely bound.", "°C": [200, 300, 400], "rev-vdW-DF2_zero_point_change_on_adsorbing_eV": 0.01, "free_energy_of_adsorption_at_10_Pa_eV": {"rev-vdW-DF2": [0.47, 0.69, 0.91], "r²SCAN+rVV10": [0.4, 0.62, 0.84], "optB88-vdW": [0.46, 0.68, 0.9]}, "log10_rate_constant_per_s": {"rev-vdW-DF2": [8.9, 9.9, 10.6], "r²SCAN+rVV10": [8.1, 9.2, 10.0], "optB88-vdW": [8.7, 9.8, 10.5], "range": [0.8, 0.7, 0.6]}, "unbound_at_this_structure_or_too_weakly_bound_for_a_rate_in": ["RPBE"]}, "in_rev-vdW-DF2": {"bonded": "I to 1 Ir", "bonds_to_the_slab_Å": {"I5–Ir(s)": [2.84]}, "own_bonds_Å": {"C1–H2": 1.09, "C1–H3": 1.09, "C1–H4": 1.09, "C1–I5": 2.19}, "bader_charge_e": 0.13, "bader_charges_e": {"C1": -0.18, "H2": 0.05, "H3": 0.05, "H4": 0.05, "I5": 0.16}, "work_function_eV": {"clean": 4.95, "with_it": 4.48}, "d_band_centre_of_the_bonded_atoms_when_clean_eV": -2.14, "largest_move_of_a_slab_atom_Å": 0.17, "wavenumbers_cm-1": "24 39 56 75 98 110 456 824 833 1193 1403 1407 2982 3095 3103", "poses_and_their_eV_above_it_on_the_structures_mesh": [["I to 1 Ir", 0.0], ["I to 1 Si", 0.01]], "structure_Å": "C1 0.00 0.00 3.45; H2 -0.25 1.05 3.30; H3 0.32 -0.20 4.48; H4 -0.81 -0.67 3.14; I5 1.70 -0.44 2.14; Ir(s) 0.90 0.45 -0.44"}, "run_times": ["a search for a fragment's poses with the learned potential PET-MAD (101 atoms): 137 s on 16 vCPUs (AMD EPYC).", "relaxations with a learned potential, and not DFT (101 atoms): 10 s on one shared H100.", "rev-vdW-DF2 relaxation of a slab, 6 runs (96 to 101 atoms): 55 to 710 s each on 16 vCPUs (AMD EPYC, Intel Xeon).", "rev-vdW-DF2 single point on a slab, with a search for lower electronic states, 4 runs (96 to 101 atoms): 29 to 1,117 s each on 16 vCPUs (AMD EPYC, Intel Xeon).", "r²SCAN+rVV10 single point on a slab, with a search for lower electronic states, 2 runs (96 to 101 atoms): 116 to 306 s each on 16 vCPUs (AMD EPYC).", "optB88-vdW single point on a slab, with a search for lower electronic states, 2 runs (96 to 101 atoms): 31 to 63 s each on 16 vCPUs (AMD EPYC).", "RPBE single point on a slab, with a search for lower electronic states, 2 runs (96 to 101 atoms): 21 to 66 s each on 16 vCPUs (AMD EPYC, Intel Xeon).", "rev-vdW-DF2 force constants of an adsorbate by finite differences in the DFT code (101 atoms): 1,011 s on 16 vCPUs (Intel Xeon)."]}